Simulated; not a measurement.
{"formula": "NbO", "space_group": "Pm-3m", "property": "Raman spectrum", "method": {"name": "harmonic modes at Γ, from force constants by perturbation theory in r²SCAN", "program": "The DFT code, with our own scripts for the modes and their symmetries", "known_error": "In our tests on 8 metals, half of 23 measured Raman lines were met within 2.1%, but three were 13 to 15% off."}, "notes": ["The k-points can move a metal's low modes far: in our tests a denser mesh raised one by half in one metal, and made a large imaginary one real in another."], "structure": {"cell": {"a": 4.218}, "sites": [["Nb", "3c", 0, 0.5, 0.5], ["O", "3d", 0.5, 0, 0]], "relaxed_in": "r²SCAN", "starting_structure": "a measured one from the Crystallography Open Database"}, "values": {"lines_allowed_by_symmetry": 0, "strongest_line_cm-1": null, "strongest_line_percent_of_area": null, "strongest_line_efficiency_1e-9_per_cm_per_sr": 0, "total_efficiency_1e-9_per_cm_per_sr": 0, "lines": [], "optical_modes_by_where_symmetry_allows_them": {"infrared": "3T1u", "neither Raman nor infrared": "2T2u"}}, "ground_state": {"method": "r²SCAN", "program": "dft", "energy_above_hull_meV_per_atom": 0, "magnetic_order": "none"}, "notes_on_the_results": {"notes": ["There is no first-order Raman line. Weaker scattering by pairs of phonons isn't calculated.", "A separate calculation of its harmonic spectrum, by frozen waves, found no imaginary mode at its own wavevectors."]}, "run_times": {"this_property": ["r²SCAN DFPT Γ-point phonons with their ground state (6 atoms, 1,372 k-points): 80 s on 16 vCPUs (AMD EPYC)."]}}